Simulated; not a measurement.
{"formula": "Zr6Fe2Zn", "space_group": "Immm", "property": "electric field gradients and quadrupole couplings", "method": {"name": "r²SCAN", "program": "dft", "known_error": "In our tests on 74 crystals, none a known magnet or with a U, 83 quadrupole couplings lay typically 10% from the measured ones, but small ones can be far off, and in four salts with nearly degenerate d orbitals Fe's Mössbauer splittings were mostly 1.6 to 3 times too large."}, "notes": ["The gradients are for atoms at rest. Vzz is the tensor's principal value of largest size. A coupling is the size of eQVzz/h, for the isotope's tabulated quadrupole moment Q (Stone, IAEA, INDC(NDS)-0833, 2021). A site's number counts its element's sites in the structure's order.", "The gradients are those of the magnetic state, whose order, uneven filling of the orbitals or slight distortion can give a site a gradient or an asymmetry that the structure's symmetry forbids. Where it makes a site's atoms differ, the largest is given. An NQR line leaves out the hyperfine field of that order, which would split it.", "The remaining notes are on the crystal's structure and ground state.", "r²SCAN puts the magnetic metals Cr, Fe and Co too low in energy beside many of their compounds, so one that has been made can seem unstable, most of all where that element is among its competing phases.", "r²SCAN can give a metal moments that are too large, or that the real one lacks, and can choose the wrong order."], "caution": "Some of these results are doubtful; see the notes after them.", "structure": {"cell": {"a": 8.502, "b": 8.665, "c": 9.642}, "sites": [["Zr", "8l", 0, 0.3019, 0.2342], ["Zr", "8m", 0.1923, 0, 0.1764], ["Zr", "8n", 0.2891, 0.3112, 0], ["Fe", "4g", 0, 0.1702, 0], ["Fe", "4i", 0, 0, 0.3786], ["Zn", "2b", 0, 0.5, 0.5], ["Zn", "2d", 0.5, 0, 0.5]], "relaxed_in": "r²SCAN", "starting_structure": "a calculated one from the Alexandria database"}, "values": {"sites": {"Zr1": {"Vzz_1e21_V_per_m2": 6.94, "asymmetry": 0.22, "isotope": "91Zr", "quadrupole_coupling_size_MHz": 29.5, "highest_NQR_line_MHz": 8.77}, "Zr2": {"Vzz_1e21_V_per_m2": 1.64, "asymmetry": 0.97, "isotope": "91Zr", "quadrupole_coupling_size_MHz": 6.98, "highest_NQR_line_MHz": 1.86}, "Zr3": {"Vzz_1e21_V_per_m2": -11.1, "asymmetry": 0.3, "isotope": "91Zr", "quadrupole_coupling_size_MHz": 47.0, "highest_NQR_line_MHz": 13.9}, "Fe1": {"Vzz_1e21_V_per_m2": 2.34, "asymmetry": 0.91}, "Fe2": {"Vzz_1e21_V_per_m2": 4.38, "asymmetry": 1.0}, "Zn1": {"Vzz_1e21_V_per_m2": -0.26, "asymmetry": 0.46, "Vzz_axis": "at 49° to its shortest bond (to Zr)", "isotope": "67Zn", "quadrupole_coupling_size_MHz": 0.757, "highest_NQR_line_MHz": 0.219}, "Zn2": {"Vzz_1e21_V_per_m2": -4.79, "asymmetry": 0.21, "Vzz_axis": "along b (towards a neighbouring Fe)", "isotope": "67Zn", "quadrupole_coupling_size_MHz": 14.1, "highest_NQR_line_MHz": 4.2}}}, "ground_state": {"method": "r²SCAN", "program": "dft", "energy_above_hull_meV_per_atom": 122, "magnetic_order": "antiferromagnetic"}, "notes_on_the_results": {"notes": ["At Zn1, a coarser mesh of k-points changes the gradient by 7%.", "At Zr1, Zr2, Zr3, Fe1 and Fe2, a coarser mesh of k-points may change the gradient by up to a quarter, or by 0.04 × 10²¹ V/m² where it is small.", "Where the asymmetry is near 1, Vzz's sign and axis say little.", "The remaining notes are on the crystal's structure and ground state.", "In its magnetic order, a distortion strains the crystal by up to 0.3%, which is averaged out in the structure that is given."]}, "run_times": {"this_property": ["r²SCAN single point with electric field gradients, 2 runs (36 atoms, spin-polarised): 1.8 min (96 k-points) and 6.7 min (144 k-points) on 16 vCPUs."]}}